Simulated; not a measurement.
{"formula": "Li3AuSe2", "space_group": "Ibam", "property": "spin–orbit splittings at the band edges", "method": {"name": "r²SCAN with spin–orbit coupling", "program": "dft", "known_error": "In our tests on 11 semiconductors with no atom heavier than tellurium, r²SCAN's split-off energies were typically 5% under the measured ones (in Carrier and Wei, arXiv:cond-mat/0403409), while its gaps are usually too narrow, and its spin splittings have had only one test against measurement (Sakano et al., arXiv:1205.3005)."}, "notes": ["The bands, and so the gap, were made self-consistent with spin–orbit coupling, with no atom moved.", "The crystal has an inversion, which with time reversal keeps every level twofold, so no band's spins are split.", "Coordinates of k are in the reciprocal axes of the conventional cell.", "The remaining notes are on the crystal's structure and ground state.", "The gap in r²SCAN is typically 20 to 30% too narrow, by our tests.", "With spin–orbit coupling a gap in r²SCAN is usually too narrow, so it needn't be nearer the real one than the gap without."], "caution": "The crystal's structure or ground state is in some doubt; see the notes after the results.", "values": {"r²SCAN_gap_without_the_coupling_eV": 2.48, "r²SCAN_gap_with_the_coupling_eV": 2.32, "valence_top_at": "zone-boundary point k = (0.5, 0.5, 0)", "conduction_bottom_at": "zone-boundary point k = (0, 1, 0)", "valence_spin_splitting_meV": 0, "valence_spin_splitting_coefficient_α_eV_Å": 0, "conduction_spin_splitting_meV": 0, "conduction_spin_splitting_coefficient_α_eV_Å": 0}, "structure": {"cell": {"a": 6.087, "b": 11.684, "c": 6.59}, "sites": [["Li", "4a", 0, 0, 0.25], ["Li", "8g", 0, 0.2786, 0.25], ["Au", "4d", 0.5, 0, 0], ["Se", "8j", 0.2046, 0.141, 0]], "relaxed_in": "r²SCAN", "starting_structure": "a calculated one, made by putting other elements into a structure from the Materials Project or the Crystallography Open Database and relaxing it with the learned potential PET-OMat"}, "ground_state": {"method": "r²SCAN", "program": "dft", "energy_above_hull_meV_per_atom": 2, "magnetic_order": "none"}, "notes_on_the_results": {"notes": ["Without the coupling, neither edge is a threefold level that lies clear of the other bands, so no split-off energy is given.", "The remaining notes are on the crystal's structure and ground state.", "Learned potentials relaxed some other structures of this formula and put them higher, and DFT didn't calculate them, so one may still be lower."]}, "run_times": {"this_property": ["r²SCAN+SOC single point with band energies (12 atoms, 48 k-points, with a search for the band edges over many further k-points): 8 s on 16 vCPUs (AMD EPYC)."]}}